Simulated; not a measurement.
{"formula": "YScCo2Ge2", "space_group": "P-3m1", "property": "magnetocrystalline anisotropy and orbital moments", "method": {"name": "r²SCAN with spin–orbit coupling, in the projected form, by second variation, summed by tetrahedra", "program": "dft", "known_error": "On 20 ferromagnetic metals in our tests, given their measured structures and orders, it had the measured easy direction for 16 and the anisotropy constant within a factor of two for 10, but another order can reverse its sign. r²SCAN has no unique form for spins that can tilt. On 60 random magnets with small cells, in the DFT code but with smearing, older PAW data and coarser k-meshes, the spin–orbit part in its multicollinear form, which we trust less, differed from the projected form's by a median of 21%, and had the other sign for 6. In the projected form, second variation came within 10% of self-consistent runs for 56 of the 58 of those that had both."}, "notes": ["The anisotropy is for 0 K, and includes the dipolar energy. We haven't tested the orbital moments against measurements.", "The remaining notes are on the crystal's structure and ground state.", "r²SCAN puts the magnetic metals Cr, Fe and Co too low in energy beside many of their compounds, so one that has been made can seem unstable, most of all where that element is among its competing phases.", "r²SCAN can give a metal moments that are too large, or that the real one lacks, and can choose the wrong order."], "structure": {"cell": {"a": 4.19, "c": 6.702}, "sites": [["Y", "1a", 0, 0, 0], ["Sc", "1b", 0, 0, 0.5], ["Co", "2d", "1/3", "2/3", 0.3428], ["Ge", "2d", "1/3", "2/3", 0.7234]], "relaxed_in": "r²SCAN", "starting_structure": "a calculated one from the Alexandria database"}, "values": {"anisotropy_constant_MJ_per_m3": -0.12, "anisotropy_energy_meV_per_magnetic_atom": -0.037, "easy_plane_at_right_angles_to": "c", "direction_is_clear_of_the_k_point_error": true, "field_that_turns_it_out_of_the_plane_T": 1.2, "spin_magnetisation_T": 0.25, "orbital_moments_μB": {"spins along c": {"Y": -0.007, "Sc": -0.008, "Co": 0.05}, "spins along a": {"Y": -0.016, "Sc": -0.006, "Co": 0.066}}}, "ground_state": {"method": "r²SCAN", "program": "dft", "energy_above_hull_meV_per_atom": 21, "magnetic_order": "ferromagnetic"}, "notes_on_the_results": {"notes": ["Spin–orbit coupling is added to the collinear state by second variation. In r²SCAN the spin moments within atomic spheres are Y −0.10, Sc −0.12, Co 1.29, Ge 0.04 μB.", "The spins lie in the plane at right angles to c. Along c they cost 0.0370 meV per magnetic atom more, so K = −0.117 MJ/m³, to within about 0.017 from the k-points and how they are summed.", "In meV per magnetic atom, the energy along a less that along c is made of −0.0341 from spin–orbit coupling in second variation with smearing, −0.0020 from removing the smearing and −0.0009 from the dipolar fields between the atoms (without a sample's shape). Half the change in each element's spin–orbit energy is Y −0.0007, Sc +0.0012, Co −0.0298, Ge −0.0047. That splits what two elements cause together equally between them, and would add up to the first part if second order were exact.", "Orbital moments are means over a site's atoms, projected on orthogonalised (Löwdin) atomic orbitals, in second variation, and positive where parallel to the atom's spin.", "As a magnet it has no easy axis, and so no magnetic hardness.", "The dipolar part is summed over the spin density of the run without spin–orbit coupling. It leaves out each atom's field on itself, taking an atom to be all the points that lie nearest to it. With touching spheres as the atoms, it would be −0.0015 meV per magnetic atom, in place of −0.0009.", "In its projected form, r²SCAN sees the spin density only along the direction that is being tested, so a tilt of the spins away from that direction has no exchange field.", "The finest k-mesh has 3,600 points. The directions' energies are summed on it by tetrahedra, which have no smearing but converge more slowly with the k-mesh. The density, the spin and orbital moments and the elements' shares have a Gaussian smearing of 0.1 eV. The PAW data and the cutoff, of 561 eV, are the defaults of the DFT code."]}, "run_times": {"this_property": ["r²SCAN single point (6 atoms, 450 k-points, spin-polarised): 38 s on 4 vCPUs (Intel Xeon).", "NumPy and SciPy, dipolar sum over the spin density: 6 s on 4 vCPUs (Intel Xeon).", "r²SCAN single point with force-theorem magnetic anisotropy, continued from the converged state (6 atoms, 450 k-points, 3,600-point k-mesh for the non-self-consistent bands, spin-polarised): 4.2 min on 4 vCPUs (Intel Xeon).", "Together these used 20 vCPU-minutes."]}}